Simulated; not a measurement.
{"formula": "W2OF8", "space_group": "P1", "property": "orbital make-up of the electronic states", "method": {"name": "r²SCAN+U+rVV10 (U = 3 eV on W), with Löwdin's projections of the states", "program": "our DFT code", "known_error": "In our tests on eleven compounds of Cr to Ni, VASP's U, which acts on other orbitals than our DFT code's, gave the d states 1 to 9 points more of the valence edge, in one made the lowest empty state another band's, and moved the d states' centre up by up to 0.4 eV and the anion's p down by up to 0.6 in the five where those were compared, while another choice of orbitals often changes a share by 10 to 60% of itself."}, "notes": ["Our DFT code projects the states on free atoms' orbitals, made orthogonal by Löwdin's method, and our own script averages over energy, so counts and shares are approximate.", "A shell's centre is the mean energy of the middle 80% of its filled states, over all its element's atoms, and its marks are the means around their 10% and 90% points. Its count includes its share of the bonds, so a formally empty shell has one too.", "What a shell has below the lowest energy that is counted, as in the 2s bands of N, O and F, is left out, so its count can be short.", "Energies are from the valence-band top, and states are counted down to −12 eV. A shell may have gaps between its marks, so its centre is a mean and needn't be a level. Weight in a distant band can pull a mark far out, and the centre too.", "The U lowers the filled states of the shell that it acts on and raises the empty ones, so these figures depend on its size.", "The shares of the highest filled and the lowest empty state are means over any states that are degenerate with them. Those within 0.3 eV can differ, since a flatter band nearby can outweigh that state.", "The rest of the states lies in shells that aren't named, such as most elements' outer s, or in no orbital, as between the atoms. Most metals' empty p shells aren't projected on, so their neighbours' counts and shares take in part of that weight.", "These states are calculated without spin–orbit coupling, which would split W 5d.", "The remaining notes are on the crystal's structure and ground state.", "The magnetic orders were compared without spin–orbit coupling, which is strong on W, and can change which is lowest.", "r²SCAN+U+rVV10 can choose the wrong magnetic order, or give one to a crystal that really has none.", "A U can give moments to a compound with one d electron that really has none, as it does the metal SrVO₃, and VO₂, whose ions really pair.", "With a U, an order of the d orbitals can distort a crystal far more than it really does."], "caution": "The crystal's structure or ground state is in some doubt; see the notes after the results.", "structure": {"cell": {"a": 4.843, "b": 4.855, "c": 6.52, "alpha": 85.05, "beta": 75.59, "gamma": 78.2}, "sites": [["W", "1a", 0, 0, 0], ["W", "1a", 0.1129, 0.239, 0.4956], ["O", "1a", 0.0483, 0.1234, 0.2494], ["F", "1a", 0.1476, 0.3224, 0.7982], ["F", "1a", 0.2837, 0.5369, 0.3581], ["F", "1a", 0.3694, 0.8022, 0.9085], ["F", "1a", 0.4724, 0.0165, 0.4855], ["F", "1a", 0.6409, 0.221, 0.0098], ["F", "1a", 0.7396, 0.4266, 0.591], ["F", "1a", 0.851, 0.6896, 0.138], ["F", "1a", 0.9668, 0.9147, 0.6976]], "relaxed_in": "r²SCAN+U+rVV10 (U = 3 eV on W)", "starting_structure": "a calculated one from the Alexandria database"}, "values": {"filled_shells": {"W 5d": {"electrons_per_atom": 3.0, "centre_eV": -5.68, "lower_mark_eV": -7.9, "upper_mark_eV": -0.2}, "O 2p": {"electrons_per_atom": 4.8, "centre_eV": -4.86, "lower_mark_eV": -7.7, "upper_mark_eV": -2.9}, "F 2p": {"electrons_per_atom": 5.5, "centre_eV": -5.43, "lower_mark_eV": -7.4, "upper_mark_eV": -4.0}}, "shares_within_0.3_eV_of_the_valence_band_top_percent": {"W 5d": 61, "F 2p": 24, "O 2p": 12, "the rest": 3}, "shares_within_0.3_eV_of_the_conduction_band_bottom_percent": {"W 5d": 77, "F 2p": 20, "O 2p": 1, "the rest": 3}, "shares_of_the_highest_filled_state_percent": {"W 5d": 58, "F 2p": 27, "O 2p": 12, "the rest": 3}, "shares_of_the_lowest_empty_state_percent": {"W 5d": 76, "F 2p": 20, "O 2p": 1, "the rest": 4}}, "ground_state": {"method": "r²SCAN+U+rVV10", "program": "our DFT code", "energy_above_hull_meV_per_atom": 36, "magnetic_order": "antiferromagnetic"}, "notes_on_the_results": {"notes": ["The remaining notes are on the crystal's structure and ground state.", "The crystal's relaxation began in space group Cm with 11 atoms in the primitive cell, and didn't keep that symmetry.", "The electrons with a U may settle in several states, and this is the lowest that a search found in this cell.", "A U works against bonds between atoms of Mo or W, and favours moments in their place. In this crystal, atoms of Mo or W have moments, and their polyhedra share edges or faces. Not all such neighbours really bond. But if these do, their moments, their couplings and the gap may be false, and a form with shorter bonds may be more stable. An oxide may also seem much more stable than it is: of 36 with such moments, the U lowered the energy above the hull in 28, and by over 100 meV per atom in 11.", "The gap in r²SCAN+U+rVV10 may be too narrow, but a U on Mo or W can also open a gap in a crystal that is really a metal."]}, "run_times": {"this_property": ["Our DFT code, r²SCAN+U+rVV10 single point with density of states (22 atoms, 80 k-points, 720-point k-mesh for the density of states, spin-polarised): 11 min on 16 vCPUs (Intel Xeon)."]}}